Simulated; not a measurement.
{"formula": "BaInCr2O8", "space_group": "P-3", "property": "magnetic ground state among collinear orders", "method": {"name": "r²SCAN+U (U = 1 eV on Cr)", "program": "dft", "known_error": "On oxides and halides with a U in our tests, it told rightly whether a magnet has a net moment or is an antiferromagnet in 158 of 184, missed measured ordered moments by 0.3 μB on average, and gave an order to 10 of 11 that really have none. Its competing phases and elements may have used any of our builds. Put on one zero, their energies agreed within 0.13 meV per atom in nine of ten, but about one magnetic run in fifty ended in another state."}, "notes": ["The moments are spins alone, and a site's is that within a sphere whose radius is about 0.4 of its atom's shortest bond.", "The polarisation is averaged over about 0.1 eV."], "caution": "Some of these results are doubtful; see the notes after them.", "structure": {"cell": {"a": 5.291, "c": 7.578}, "sites": [["Ba", "1a", 0, 0, 0], ["In", "1b", 0, 0, 0.5], ["Cr", "2d", "1/3", "2/3", 0.2524], ["O", "2d", "1/3", "2/3", 0.037], ["O", "6g", 0.0699, 0.3371, 0.318]], "relaxed_in": "r²SCAN+U (U = 1 eV on Cr)", "starting_structure": "a calculated one from the Alexandria database"}, "values": {"magnetic_order": "ferromagnetic", "kind_of_order_is_decided_in_this_method": true, "net_moment_μB_per_formula_unit": 1.0, "magnetisation_T": 0.063, "site_moments_μB": {"Cr": 0.43}, "spin_polarisation_at_fermi_level_percent": 100, "whole_band_gap_of_the_insulating_spin_eV": 3.45, "list_of_orders": [{"order": "parallel spins", "energy_meV_per_magnetic_atom": 0}, {"order": "spins opposed in none of the Cr–Cr pairs at 4.79 Å, none at 4.82 Å and all at 4.86 Å", "energy_meV_per_magnetic_atom": 7.3}, {"order": "spins opposed in none of the Cr–Cr pairs at 4.79 Å, all at 4.82 Å and all at 4.86 Å", "energy_meV_per_magnetic_atom": 7.8}, {"order": "spins opposed in all of the Cr–Cr pairs at 4.79 Å, none at 4.82 Å and none at 4.86 Å", "energy_meV_per_magnetic_atom": 9.1}]}, "ground_state": {"method": "r²SCAN+U", "program": "dft", "energy_above_hull_meV_per_atom": 86}, "notes_on_the_results": {"notes": ["By their coarse meshes of k-points, the list's energies can be several meV off.", "This is the lowest state found from 22 collinear starts. The list's distances and energies, per Cr, are from rougher runs with fewer k-points, on the structure relaxed from parallel spins. With the two compared states relaxed and with the full k-points, the best other state lies 7.1 meV per Cr higher. The list leaves out further states, from +10.8 up.", "In its magnetic order, a distortion strains the crystal by up to 0.9% and shifts atoms by up to 0.09 Å, which is averaged out in the structure that is given.", "The electrons with a U may settle in several states, and this is the lowest that a search found in this cell. A run that starts from free atoms' orbitals, with high parallel spins, ends instead in another metallic state. That lies 4 meV per atom above the lowest state that a search of the orbitals finds, with both on a starting guess that a learned potential had relaxed and DFT hadn't.", "The ground state's Fermi level lies about 0.3 eV above a gap of about 2.4 eV, with 1 electron between them for every 12 atoms. It is a half-metal, with its gap in the minority spin.", "The crystal comes out as a metal with its U, which suits insulators: a U favours moments, and an order of charges or orbitals that would open a gap can be missed."]}}